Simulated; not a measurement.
{"formula": "MnHf4S8", "space_group": "R-3m", "property": "relaxed structure and formation energy", "method": {"name": "r²SCAN", "program": "dft", "known_error": "On magnetic metals in our tests, it missed measured formation enthalpies by 0.08 eV per atom and volumes by 2% on average. Its competing phases and elements may have used any of our builds. Put on one zero, their energies agreed within 0.13 meV per atom in nine of ten, but about one magnetic run in fifty ended in another state."}, "notes": ["A learned potential took the relaxation's first steps, and DFT finished it. No distortion of lower symmetry was looked for, except any that an order of spins or orbitals brings, so the crystal may be unstable against one.", "The values with spin–orbit coupling rest on a further run, with no atom moved and the spins started along c. All the others leave it out.", "The hull is built from a list of measured and predicted phases of these elements, in the same method. Most of those were relaxed by a learned potential and then loosely by DFT, which in a few left the potential's cell as it was.", "In our tests the cohesive energies of 22 transition metals missed by 0.4 eV per atom on average, and a compound carries its elements' errors in proportion.", "The states at the Fermi level are averaged over about 0.1 eV.", "A label such as Hf1 counts that element's sites, in the structure's order.", "Our list of phases has no other structure of this formula, so none was compared.", "Without a U, r²SCAN can turn an insulating sulfide or selenide with moments into a metal, as r²SCAN did GaV₄S₈ in our tests, though most such metals had no gap in HSE06 either.", "r²SCAN can give a metal moments that are too large, or that the real one lacks, and can choose the wrong order."], "values": {"formation_energy_eV_per_atom": -1.667, "energy_above_hull_meV_per_atom": 18, "cohesive_energy_eV_per_atom": 5.69, "band_gap_eV": 0.0, "states_at_fermi_level_per_eV_per_atom": 0.28, "unenhanced_sommerfeld_coefficient_mJ_per_K2_per_mol_of_atoms": 0.66, "density_g_per_cm3": 6.25, "volume_Å3_per_atom": 20.97, "magnetic_order": "antiferromagnetic", "kind_of_order_is_decided_in_this_method": true, "net_moment_μB_per_formula_unit": 0.0, "formation_energy_with_spin_orbit_eV_per_atom": -1.664, "band_gap_with_spin_orbit_eV": 0.0, "states_at_fermi_level_with_spin_orbit_per_eV_per_atom": 0.28, "dimensions_of_bonding": 3, "is_polar": false, "nearest_neighbours_Å": {"Hf–S": 2.53, "Mn–S": 2.58}, "neighbours": {"Mn": "6 S at 2.58 Å [MnS₆ octahedron]", "Hf1": "6 S at 2.56 Å [HfS₆ octahedron]", "Hf2": "6 S (2 at 2.53 and 4 at 2.56 Å) [HfS₆ octahedron]", "S1": "3 Hf at 2.53 Å", "S2": "3 Hf at 2.56 Å and 1 Mn at 2.58 Å"}, "shortest_distances_of_other_pairs_Å": {"Hf–Hf": 3.6, "Mn–Hf": 3.68}, "lowest_mixture_of_other_formulas": [{"formula": "Hf5S8", "space_group": "R-3m", "share_of_atoms": 0.5, "formation_energy_eV_per_atom": -1.776, "structure_is_by_analogy": true}, {"formula": "HfS2", "space_group": "P-3m1", "share_of_atoms": 0.346, "formation_energy_eV_per_atom": -1.804, "structure_is_from": "the Materials Project"}, {"formula": "MnS", "space_group": "F-43m", "share_of_atoms": 0.154, "formation_energy_eV_per_atom": -1.12, "structure_is_from": "the Materials Project"}], "energy_above_that_mixture_meV_per_atom": 18}, "structure": {"cell": {"a": 7.198, "c": 18.227}, "sites": [["Mn", "3a", 0, 0, 0], ["Hf", "3b", 0, 0, 0.5], ["Hf", "9d", 0.5, 0, 0.5], ["S", "6c", 0, 0, 0.2462], ["S", "18h", 0.1667, 0.8333, 0.5825]], "relaxed_in": "r²SCAN", "before_relaxation": {"source": "a calculated one from the Alexandria database", "space_group": "R-3m", "cell": {"a": 7.192, "c": 18.28}, "sites": [["Mn", "3a", 0, 0, 0], ["Hf", "3b", 0, 0, 0.5], ["Hf", "9d", 0.5, 0, 0.5], ["S", "6c", 0, 0, 0.2466], ["S", "18h", 0.1665, 0.8335, 0.5829]]}}, "notes_on_the_results": {"notes": ["Through its 6 S, Mn shares edges with 6 Hf, and corners with 6 Hf. Through its 6 S, Hf1 shares edges with 6 Hf, and corners with 6 Mn. Through its 6 S, Hf2 shares edges with 2 Mn and 6 Hf.", "The formation energy is relative to antiferromagnetic δ-Mn (lower in r²SCAN than its usual form), hcp Hf and orthorhombic S₈.", "The MnS in the mixture lies 45 meV per atom below its usual form, which is in space group Fm-3m (COD 9008675)."]}, "run_times": {"relaxation_and_ground_state": ["The learned potential PET-OMat, first guess at the structure, which DFT may not use (13 atoms): 8 s on 4 vCPUs (Intel Xeon).", "r²SCAN single point, 4 runs (13 atoms, spin-polarised): from 14 s (50 k-points) to 43 s (4×4×4 k-mesh, light settings) on 4 vCPUs, summing to 96 s.", "r²SCAN single point, 7 runs (spin-polarised): from 10 s (13 atoms, 6×6×6 k-mesh, light settings) to 59 s (26 atoms, 192 k-points) on 16 vCPUs (AMD EPYC), summing to 2.9 min.", "r²SCAN relaxation, 4 runs (spin-polarised): from 19 s (13 atoms, 162 k-points, 6 steps) to 43 s (26 atoms, 72 k-points, 4 steps) on 16 vCPUs (AMD EPYC), summing to 2.1 min.", "r²SCAN relaxation (26 atoms, 72 k-points, spin-polarised, 4 steps): 5.1 min on 32 vCPUs (AMD EPYC).", "r²SCAN single point, 2 runs (26 atoms, 192 k-points, spin-polarised): 3.2 to 3.4 min each on 32 vCPUs (AMD EPYC).", "r²SCAN single point with band energies (26 atoms, 192 k-points, bands at 149 k-points, spin-polarised): 2.3 min on 16 vCPUs (AMD EPYC).", "r²SCAN single point with density of states (26 atoms, 32 k-points, 256-point k-mesh for the density of states, spin-polarised): 47 s on 16 vCPUs (AMD EPYC).", "r²SCAN+SOC single point with density of states (26 atoms, 32 k-points, 256-point k-mesh for the density of states): 2.7 min on 16 vCPUs (AMD EPYC).", "Together these used 9.2 vCPU-hours."]}}